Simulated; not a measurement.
{"film": "Mo3Si", "face": "Mo₃Si(110)", "precursor": "MoCl5", "co_reactants": ["SiH3CH3"], "about": "A calculated cycle of thermal atomic layer deposition (ALD), in growth on one face of the film itself, so it says nothing of nucleation on another material. Its values are calculated, and use a measurement only where they say so. The precursor and the process may never have been tried, and volatility wasn't calculated. * marks an adsorbed species, (g) a gas and (s) a solid. Formulas show which atoms are joined, and no multiple bonds.", "caveat": "In rev-vdW-DF2's tests of this slab with Cl, CO and an adatom, a finer k-mesh than the energies' moved an energy of adsorption by up to 0.008 eV (0.5%), a wider cell (where the site was the same) by 0.005 eV (0.3%), and more held layers by 0.05 eV (3.1%), where the percentages are of those energies' mean size.", "series": ["Thermal ALD on Mo₃Si(110) with SiH3CH3, in which the metal's precursor changes", "Thermal ALD on Mo₃Si(110) from MoCl5, in which the co-reactant changes", "Thermal ALD from MoCl5 and SiH3CH3, in which the film or its face changes"], "conditions": "MoCl5 at 10 Pa for 2 s, then SiH3CH3 at 100 Pa for 10 s, each followed by 5 s in vacuum.", "method": {"slab": "The slab was cut from the crystal at rev-vdW-DF2's lattice (a = 4.891 Å), and is 6.7 Å thick, with its lowest 44% of atoms held and Si outermost. In rev-vdW-DF2 it had the lowest surface energy of 15 endings of 5 low-index faces that aren't polar, each in its smallest cell, at chemical potentials midway between those of the film's equilibria with its two neighbouring solids.", "dft": "Plane-wave PAW DFT in our DFT code. Each adsorbed fragment and each step was calculated alone on a slab about 11 to 14 Å wide. Learned potentials proposed poses and paths, and rev-vdW-DF2 gave the structures and the adsorbates' harmonic vibrations. r²SCAN+rVV10, optB88-vdW and RPBE are single points on those. optB88-vdW is close kin to rev-vdW-DF2, so their agreement shows little. RPBE has no dispersion, and can leave a molecule unbound on those structures, which acts as a false barrier to its landing, so its kinetics means little for bulky precursors.", "network": "The steps were listed by rule: the loss of each ligand, the scissions of small fragments, chosen transfers of H and of ligands, and the ways to volatile products. A step outside that list may be faster. A metal complex or silane that any of our cycles doses is taken only in the pose in which it lands, even where a step makes it on the face. Some have a form that is lower by 0.2 to about 2 eV, so such a step can be far too slow. No step here joins C* to C2*, which can matter. ", "rates": "Harmonic transition-state theory, on the adsorbates' own modes less a saddle's lowest, with those under 50 cm⁻¹ raised to that, and ideal gases with their full entropy. There's no tunnelling, and equivalent paths count once. Diffusion and a molecule's landing in its adsorbed state are assumed to have no barrier. An atom joins or leaves a solid, with no barrier, as a bare adatom. On a flat face a lone one usually lies well above the solid, so the last ligand may leave more easily at a real step or island. A metal atom can also do so with one of the face's O, as at a kink, and in a further run with one halogen. Either can give etching, which may or may not be real. Where DFT's layers of a compound film's own elements, or of Al or Zn, gather into islands, atoms also pass straight between those and the solids, which can speed etching as well as growth, though a step's values are a lone adatom's. Other atoms first have to leave theirs.", "simulation": "Our own mean-field rate equations, with 15 sites a nm² and nothing fitted to measurements, ran from the clean face for up to 100 cycles. Residues can go on building up for thousands, so even a growth that isn't marked as still changing may later fall, or stop. By-products never return, one with a metal, Si or B but no C or H leaves no faster than its vapour pressure in that functional allows (where it isn't also a reactant, and the calculated solids and 100 Pa of O2 can make it up; RPBE's is often many powers of ten above the others', and can give false etching), and the face keeps its structure. In a cycle, residues stay on top and block the face, and a solid that their chemical potentials favour is only noted. The precursor was also run by itself, on the steps that all its cycles on this face share, and once more with its metal's carbides, nitrides, oxides and phosphides free to grow and one atomic layer of the film within reach. Any carbon of its own can also become graphite, with no barrier, in a third such run, and in no other. In those three its own O, and its N except on a nitride, are crowded as its other fragments are. No other solid has a surface of its own, so the model can miss the growth of an oxide that ends a real window. The cycles ended sooner only where they repeated exactly, or were very slow to integrate. Any others are marked as still changing if their deposit varied by over 5% plus 0.005 atoms a nm² in the last 30, unless they swing. A swing's mean can depend on the time steps. The metal and each calculated compound of the film's two elements can grow, with no barrier to nucleation or to mixing, though a bare metal atom reaches a compound only through its pure solid, and one atomic layer of the earlier film can react in each cycle, or in the whole of a reactant's run by itself. Many windows rest on that depth. Si or B that nothing takes up stays adsorbed, so its dose limits itself by assumption. Bare foreign adatoms that are under 1e-20 a site name no solid, unless the face also holds islands of them, or bare carbon chains.", "crowding": "A fragment's binding weakens as in DFT's layers of it, or of one with the same two or more atoms other than H, and steeply beyond the densest, which a small cell can make too sharp for a large ligand. Any other, and NH3, is raised by the layer's spreading pressure times its van der Waals footprint, and if it's volatile by at most its binding. Any attraction in DFT's layers is left out, unless single atoms gather into islands. A gas with a calculated vapour pressure counts as volatile above 1e-4 Pa, a sharp switch that can itself start or stop the growth. Only this cycle's own layers lend their curves, so another cycle on this face may crowd the same fragment differently. A molecule that may lie on top of the layer takes almost no room, so one that evaporates slowly can pile up past a layer. A metal complex's saddle is raised as its reactants are, and any other by the mean of its two sides. There are no hydrogen bonds between unlike species, so NH3 and H2O are hindered too much. In 5678 of our rev-vdW-DF2 calculations of a fragment or a saddle in a layer of another, made after this rule was chosen, the mean rise was 0.52 eV, and 0.80 eV by this rule, whose mean error was 0.50 eV (77% of the rises' mean size). 40% of those layers were of O, CO, Cl or F, and 75% on pure metals. A full layer can jam, since a step's products need their whole size in it, which can give a false lack of growth. Growth can be very sensitive to those sizes: making one residue 7% smaller cut one cycle's a hundredfold, and giving fragments that differ only in H their own sizes, in place of one, moved some onsets by over 200 K, in several functionals alike. The model also assumes that H crowds only H, that bare metal atoms crowd only each other, that a co-reactant's own O, N, halogen, Si, B, Al or Zn species crowd only each other (but for O beside a halide or oxide precursor), and that all the rest crowd each other. In DFT's layers those groups do crowd each other. The assumption stands in for a real layer's defects and for reactions on top of it, so the groups' amounts can add up to more than a real face holds. One further run has a single group."}, "checks_against_measurements": ["This model missed our pass mark against published processes (70% of each outcome right, and temperatures within 50 K, better than guessing their median and 75% in order). So did an earlier version, whose cases guided its changes. It ran at its own doses, on flat faces, and is fitted to no case, but wasn't built blind to any. Growth counted, self-limited or not, at any temperature that the paper tried, unless one foreign solid stayed favoured. The figures are rev-vdW-DF2's. Its new cases are too few for a pass. Of 6 processes that grew the metal, it grew it in 3, but all of those are just old cases with one more dose. In 6 that grew an oxide or a nitride, it grew no metal, but nothing else either. For 7 precursors, its temperatures of decomposition were a mean 219 K from the published ones (42% of the absolute temperature; +162 K with its sign), or 120 K (23%; +40 K) if their carbon can become graphite, against 85 K for guessing their median. Many of the published ones are only upper bounds, and one is disputed. On the old cases, which are no test of the changes, it grew the metal in 19 of the 24 that did (RPBE in 4, and rev-vdW-DF2 in 2 if every adsorbate crowds every other), and wrongly in 3 of the 11 that didn't. It was off by 78 K (16%; +58 K) in 18 lowest reported temperatures of growth, against 47 K for guessing, and by 267 K (50%; +255 K) in 8 of decomposition, or 126 K (24%; +37 K) with graphite, against 86 K. Temperatures outside 50 to 650 °C count as those ends, and without graphite 9 of the 15 precursors didn't decompose below 650 °C. Most of the processes that grew the metal burn the ligands of Ru, Rh or Ir, and none confirms the model's growth from a chloride, or of a silicide or an aluminide.", "Against the tabulated enthalpies of 26 whole reactions of 12 precursors (halides, carbonyls and RuO₄), for each molecule of precursor, the mean absolute error was 1.57 eV (47% of the mean size) in rev-vdW-DF2, 1.59 (47%) in r²SCAN+rVV10, 1.94 (57%) in optB88-vdW and 1.76 (52%) in RPBE. Every one was too far uphill in every method, so the methods' spread doesn't show this error. VASP repeated three of them in all but RPBE, and was a further 0.05 to 0.36 eV uphill (2% to 13% of the error). In rev-vdW-DF2, 93 differences between them of over 0.3 eV (5.1 on average) were 15% off, and 95% had the right sign. So rev-vdW-DF2 missed our pass mark (0.5 eV and 15%). For 3 that burn two precursors' ligands, the mean absolute error was 5.53 eV (8.9% of the mean size) in rev-vdW-DF2, 4.46 (7.1%) in r²SCAN+rVV10, 5.67 (9.1%) in optB88-vdW and 4.88 (7.8%) in RPBE. So rev-vdW-DF2 missed our pass mark (the same).", "Against 15 barriers of small molecules on Ru, Rh, Ir and NiAl, derived from measurements (three are those of functionals that match molecular beams, one of them RPBE), the mean absolute error was 0.41 eV (46% of the mean size) in rev-vdW-DF2, 0.50 (55%) in r²SCAN+rVV10, 0.35 (39%) in optB88-vdW and 0.16 (18%) in RPBE. On average rev-vdW-DF2 put the 7 from the gas 0.56 eV (77%) too low, the 5 splittings on the surface 0.29 eV (31%) too low and the 3 recombinations 0.28 eV (22%) too high. In rev-vdW-DF2, 29 differences between them of over 0.2 eV (0.87 on average) were 58% off, and 86% had the right sign. So rev-vdW-DF2 missed our pass mark (0.2 eV and 25%, with differences under 50% off and 85% right in sign). RPBE met it. Trends between faces are barely tested. No measured case had a halogen, a precursor or a large ligand, or was on Mo or a silicide.", "Against 9 binding energies of H, O and small molecules on Ru, Rh and Ir, derived from measurements, the mean absolute error was 0.33 eV (29% of the mean size) in rev-vdW-DF2, 0.49 (43%) in r²SCAN+rVV10, 0.33 (29%) in optB88-vdW and 0.29 (25%) in RPBE. In rev-vdW-DF2, all of them were too strong. RPBE's error is mostly that of NH₃ and two alkanes, which it binds too weakly or not at all. In rev-vdW-DF2, 7 differences between them of over 0.2 eV (0.61 on average) were 25% off, and 100% had the right sign. So rev-vdW-DF2 missed our pass mark (0.2 eV and 25%, with differences under 50% off and 85% right in sign). Trends between faces are barely tested. No measured case had a halogen, a precursor or a large ligand, or was on Mo or a compound."], "this_network": {"fragments": 49, "steps": {"with a saddle": 70, "with no saddle on their lowest proposed path": 1, "with an estimated top": 2, "dropped, since a fragment of theirs falls apart by itself": 1, "left out for want of a value": 1}, "layers": 12, "left_out": ["MoCl5* + H* → MoCl4* + HCl*"]}, "how_steps_are_given": "Each functional's list is the reaction energy and the barrier (electronic, in eV), and log10 of the rate constant per second at 200, 300 and 400 °C. All are for the bare face, and count from reactants that lie apart, so crowding changes them. A rate is the constant times each reactant's coverage, and a landing's is for one site at its dose's pressure. The bonds and the prefactor are rev-vdW-DF2's, and the prefactor goes with the electronic barrier at 300 °C. The lists of fastest steps rank only scissions, chosen transfers and desorption, and not additions or most other reverse steps, which may be faster.", "cycle": {"simulation": "rev-vdW-DF2's at 350 °C", "outcome": "self-limited growth, off the film's composition, with solid C favoured; a dose converts or removes nearly all of the main solid within reach, so the amounts may depend on that assumed depth", "its last cycle's balance for each Mo atom, to two figures, without traces but with side reactions, which an endless supply of gas can make huge": "49 MoCl5(g) + 21 SiH3CH3(g) → MoSi2(s) + 48 MoCl4(g) + 7.1 SiCl4(g) + 12 SiCl2(g) + 10 C2H2(g) + 0.13 Cl2(g) + 52 H2(g) + 0.59 CH3(g)", "route": "One closed route along that cycle's net flows, for one unit of MoSi2. Others run beside it, so its net reaction needn't be the balance.", "net": {"reaction": "MoCl5(g) + 9/2 SiH3CH3(g) → MoSi2(s) + 5/2 SiCl2(g) + 9/4 C2H2(g) + 45/4 H2(g)", "electronic energy, and free energy at 200, 300 and 400 °C with each gas at 1 bar, in eV": {"rev-vdW-DF2": [7.4, 0.11, -1.14, -2.4], "r²SCAN+rVV10": [9.03, 1.74, 0.5, -0.77], "optB88-vdW": [7.9, 0.61, -0.63, -1.9], "RPBE": [7.64, 0.35, -0.9, -2.17]}, "agreement": "The functionals disagree on the sign at 300 °C, where they differ by up to 1.64 eV, or 207% of its mean size.", "by_other_methods": {"about": "Enthalpy at 298 K, partly from measurement. The gases and the solid's free atoms are in each method, in Gaussians, with rev-vdW-DF2's vibrations. The atoms condense by their elements' measured enthalpies of sublimation (CRC Handbook, 2000), and a compound forms from its elements in rev-vdW-DF2. It has no spin–orbit coupling, whose lowering of a heavy atom would put deposition further downhill. No rate or simulation uses it. Against the tabulated enthalpies of 12 reductions of gaseous halides and oxides by H₂, the mean absolute error was 0.46 eV (20% of the mean size) in ωB97M-V, 0.55 (23%) in ωB97M(2) and 0.35 (15%) in CCSD(T). So ωB97M-V missed our pass mark (0.5 eV and 15%). On the 26 reactions by which the slabs' methods were checked, the mean absolute error was 0.72 eV (21% of the mean size) in ωB97M-V, 0.85 (25%) in ωB97M(2) and 0.32 (9.4%) in CCSD(T). On the 3 that burn ligands, the mean absolute error was 1.68 eV (2.7% of the mean size) in ωB97M-V, 1.68 (2.7%) in ωB97M(2) and 0.32 (2.1%) in CCSD(T) (on the 1 that gave a value). No scored case had Rh or Ir.", "enthalpy_at_25_°C_eV": {"CCSD(T)": 4.98, "ωB97M-V": 5.23, "ωB97M(2)": 5.77}}}, "doses": [{"dose": "MoCl5", "sum": "MoCl5(g) + 5/2 Si* → Mo(s) + 5/2 SiCl2(g)", "steps": [{"step": "MoCl5(g) → MoCl5*", "rev-vdW-DF2": [-3.71, 0.0, 3.7, 3.6, 3.6], "r²SCAN+rVV10": [-3.9, 0.0, 3.7, 3.6, 3.6], "optB88-vdW": [-3.64, 0.0, 3.7, 3.6, 3.6], "RPBE": [-2.01, 0.0, 3.7, 3.6, 3.6]}, {"step": "MoCl5* → MoCl4* + Cl*", "rev-vdW-DF2": [-0.43, 0.19, 10.9, 11.2, 11.5], "r²SCAN+rVV10": [-0.22, 0.35, 9.1, 9.7, 10.2], "optB88-vdW": [-0.45, 0.14, 11.3, 11.6, 11.8], "RPBE": [-0.31, 0.27, 10.0, 10.5, 10.8], "bonds_at_the_saddle": "Mo–Cl 3.37 Å", "log10_prefactor": 12.8}, {"step": "MoCl4* → MoCl3* + Cl*", "rev-vdW-DF2": [-0.46, 0.12, 11.7, 11.9, 12.1], "r²SCAN+rVV10": [-0.47, 0.12, 11.7, 11.9, 12.1], "optB88-vdW": [-0.4, 0.17, 11.1, 11.4, 11.7], "RPBE": [-0.43, 0.19, 10.9, 11.3, 11.5], "bonds_at_the_saddle": "Mo–Cl 2.88 Å", "log10_prefactor": 13.0}, {"step": "MoCl3* → MoCl2* + Cl*", "note": "Its lowest proposed path had no saddle. Any further barrier is the height of a pose on that path over the lowest one.", "rev-vdW-DF2": [0.0, 0.2, 11.2, 11.7, 12.0], "r²SCAN+rVV10": [-0.02, 0.22, 11.0, 11.5, 11.9], "optB88-vdW": [0.01, 0.2, 11.2, 11.7, 12.0], "RPBE": [-0.05, 0.2, 11.2, 11.6, 12.0], "log10_prefactor": 13.4}, {"step": "MoCl2* → MoCl* + Cl*", "rev-vdW-DF2": [0.21, 0.35, 9.5, 10.2, 10.6], "r²SCAN+rVV10": [0.24, 0.43, 8.7, 9.4, 10.0], "optB88-vdW": [0.21, 0.33, 9.7, 10.3, 10.8], "RPBE": [-0.05, 0.15, 11.7, 11.9, 12.1], "bonds_at_the_saddle": "Mo–Cl 4.00 Å", "log10_prefactor": 13.2}, {"step": "MoCl* → Mo* + Cl*", "rev-vdW-DF2": [0.91, 0.98, 1.8, 3.6, 4.9], "r²SCAN+rVV10": [1.0, 1.1, 0.5, 2.6, 4.0], "optB88-vdW": [0.93, 0.98, 1.8, 3.6, 4.9], "RPBE": [1.07, 1.15, 0.0, 2.1, 3.6], "bonds_at_the_saddle": "Mo–Cl 4.04 Å", "log10_prefactor": 12.3}, {"step": "Cl* + Si* → SiCl*", "times": "5/2", "rev-vdW-DF2": [0.14, 0.37, 8.5, 9.2, 9.6], "r²SCAN+rVV10": [0.07, 0.43, 7.8, 8.7, 9.2], "optB88-vdW": [0.07, 0.35, 8.7, 9.4, 9.8], "RPBE": [-0.12, 0.26, 9.6, 10.1, 10.5], "bonds_at_the_saddle": "Si–Cl 2.30 Å", "log10_prefactor": 12.5}, {"step": "SiCl* + Cl* → SiCl2*", "times": "5/2", "rev-vdW-DF2": [-0.01, 0.41, 8.0, 8.8, 9.3], "r²SCAN+rVV10": [0.02, 0.48, 7.3, 8.2, 8.8], "optB88-vdW": [-0.05, 0.39, 8.2, 9.0, 9.5], "RPBE": [0.03, 0.33, 8.8, 9.5, 9.9], "bonds_at_the_saddle": "Cl–Si 2.25 Å", "log10_prefactor": 12.4}, {"step": "SiCl2* → SiCl2(g)", "times": "5/2", "rev-vdW-DF2": [2.38, 2.38, -7.2, -3.0, -0.1], "r²SCAN+rVV10": [2.67, 2.67, -10.4, -5.6, -2.3], "optB88-vdW": [2.33, 2.33, -6.7, -2.6, 0.3], "RPBE": [1.65, 1.65, 0.5, 3.3, 5.3], "log10_prefactor": 17.9}, {"step": "Mo* → Mo(s)", "reaction_energy_eV": {"rev-vdW-DF2": -1.19, "r²SCAN+rVV10": -1.27, "optB88-vdW": -1.19, "RPBE": -1.09}}]}, {"dose": "SiH3CH3", "sum": "Mo(s) + 9/2 SiH3CH3(g) → MoSi2(s) + 9/4 C2H2(g) + 45/4 H2(g) + 5/2 Si*", "steps": [{"step": "SiH3CH3(g) → SiH3CH3*", "times": "9/2", "rev-vdW-DF2": [-1.43, 0.0, 5.1, 5.0, 5.0], "r²SCAN+rVV10": [-1.54, 0.0, 5.1, 5.0, 5.0], "optB88-vdW": [-1.3, 0.0, 5.1, 5.0, 5.0], "RPBE": [-0.75, 0.0, 5.1, 5.0, 5.0]}, {"step": "SiH3CH3* → SiH2CH3* + H*", "times": "9/2", "rev-vdW-DF2": [0.02, 0.31, 10.1, 10.6, 10.9], "r²SCAN+rVV10": [-0.05, 0.26, 10.6, 11.0, 11.3], "optB88-vdW": [0.14, 0.38, 9.3, 10.0, 10.4], "RPBE": [0.09, 0.31, 10.0, 10.5, 10.9], "bonds_at_the_saddle": "Si–H 1.82 Å", "log10_prefactor": 13.3}, {"step": "SiH2CH3* → SiHCH3* + H*", "times": "9/2", "rev-vdW-DF2": [0.12, 0.12, 11.7, 12.0, 12.2], "r²SCAN+rVV10": [0.15, 0.15, 11.3, 11.7, 11.9], "optB88-vdW": [0.13, 0.13, 11.5, 11.8, 12.0], "RPBE": [0.15, 0.15, 11.3, 11.6, 11.9], "bonds_at_the_saddle": "Si–H 2.34 Å", "log10_prefactor": 13.0}, {"step": "SiHCH3* → SiCH3* + H*", "times": "9/2", "rev-vdW-DF2": [0.25, 0.25, 10.7, 11.3, 11.6], "r²SCAN+rVV10": [0.23, 0.23, 11.0, 11.5, 11.8], "optB88-vdW": [0.31, 0.31, 10.1, 10.8, 11.2], "RPBE": [0.3, 0.3, 10.2, 10.8, 11.3], "bonds_at_the_saddle": "Si–H 2.45 Å", "log10_prefactor": 13.5}, {"step": "SiCH3* → CH3* + Si*", "times": "9/2", "rev-vdW-DF2": [0.12, 1.04, 1.6, 3.5, 4.8], "r²SCAN+rVV10": [0.2, 1.16, 0.2, 2.4, 3.8], "optB88-vdW": [0.17, 1.1, 1.0, 3.0, 4.3], "RPBE": [0.26, 1.19, 0.0, 2.2, 3.7], "bonds_at_the_saddle": "C–Si 2.21 Å", "log10_prefactor": 12.6}, {"step": "CH3* → CH2* + H*", "times": "9/2", "rev-vdW-DF2": [0.63, 0.87, 3.8, 5.2, 6.2], "r²SCAN+rVV10": [0.65, 0.94, 3.1, 4.6, 5.7], "optB88-vdW": [0.71, 0.94, 3.0, 4.5, 5.6], "RPBE": [0.88, 1.08, 1.6, 3.4, 4.6], "bonds_at_the_saddle": "C–H 1.76 Å", "log10_prefactor": 12.8}, {"step": "CH2* → CH* + H*", "times": "9/2", "rev-vdW-DF2": [0.31, 0.49, 9.0, 9.8, 10.3], "r²SCAN+rVV10": [0.35, 0.58, 8.0, 8.9, 9.5], "optB88-vdW": [0.41, 0.54, 8.5, 9.3, 9.9], "RPBE": [0.45, 0.58, 8.1, 9.0, 9.6], "bonds_at_the_saddle": "C–H 1.82 Å", "log10_prefactor": 14.1}, {"step": "3 Mo(s) + Si* → Mo3Si(s)", "times": "1/3", "reaction_energy_eV": {"rev-vdW-DF2": -0.87, "r²SCAN+rVV10": -1.03, "optB88-vdW": -0.8, "RPBE": -0.95}}, {"step": "5/4 Mo3Si(s) + Si* → 3/4 Mo5Si3(s)", "times": "4/15", "reaction_energy_eV": {"rev-vdW-DF2": -0.36, "r²SCAN+rVV10": -0.43, "optB88-vdW": -0.37, "RPBE": -0.46}}, {"step": "1/7 Mo5Si3(s) + Si* → 5/7 MoSi2(s)", "times": "7/5", "reaction_energy_eV": {"rev-vdW-DF2": -0.2, "r²SCAN+rVV10": -0.25, "optB88-vdW": -0.17, "RPBE": -0.26}}, {"step": "2 CH* → C2H2*", "times": "9/4", "rev-vdW-DF2": [-0.38, 0.58, 6.7, 7.8, 8.6], "r²SCAN+rVV10": [-0.45, 0.61, 6.4, 7.6, 8.4], "optB88-vdW": [-0.4, 0.62, 6.4, 7.6, 8.4], "RPBE": [-0.45, 0.59, 6.7, 7.8, 8.6], "bonds_at_the_saddle": "C–C 2.16 Å", "log10_prefactor": 13.0}, {"step": "C2H2* → C2H2(g)", "times": "9/4", "rev-vdW-DF2": [2.3, 2.3, -6.9, -2.8, 0.1], "r²SCAN+rVV10": [2.41, 2.41, -8.1, -3.8, -0.7], "optB88-vdW": [2.2, 2.2, -5.9, -1.9, 0.9], "RPBE": [1.65, 1.65, 0.0, 3.0, 5.0], "log10_prefactor": 17.4}, {"step": "2 H* → H2*", "times": "45/4", "rev-vdW-DF2": [-0.2, 0.04, 13.0, 13.1, 13.1], "r²SCAN+rVV10": [-0.16, 0.1, 13.0, 13.1, 13.1], "optB88-vdW": [-0.27, 0.0, 13.0, 13.1, 13.1], "RPBE": [-0.3, 0.0, 13.0, 13.1, 13.1], "bonds_at_the_saddle": "H–H 1.39 Å", "log10_prefactor": 13.4}, {"step": "H2* → H2(g)", "times": "45/4", "rev-vdW-DF2": [0.38, 0.38, 11.6, 12.2, 12.5], "r²SCAN+rVV10": [0.45, 0.45, 10.9, 11.5, 12.0], "optB88-vdW": [0.32, 0.32, 12.2, 12.6, 12.9], "RPBE": [0.16, 0.16, 13.0, 13.1, 13.1], "log10_prefactor": 15.5}]}]}, "competing_reactions": {"fastest_steps_of_each_reactant_and_ligand": {"MoCl5*": [{"step": "MoCl5* → MoCl4* + Cl*", "values": "as above"}, {"step": "MoCl5* + Si* → MoCl4* + SiCl*", "rev-vdW-DF2": [-0.29, 0.68, 5.8, 7.0, 7.9], "r²SCAN+rVV10": [-0.14, 0.79, 4.5, 6.0, 7.0], "optB88-vdW": [-0.38, 0.66, 6.0, 7.2, 8.1], "RPBE": [-0.43, 0.66, 5.9, 7.2, 8.0], "bonds_at_the_saddle": "Mo–Cl 3.26 Å, Cl–Si 2.29 Å", "log10_prefactor": 13.0}, {"step": "MoCl5* + SiH3* → MoCl4* + SiH3Cl*", "rev-vdW-DF2": [-0.51, 0.88, 2.7, 4.5, 5.7], "r²SCAN+rVV10": [-0.3, 1.22, -0.9, 1.5, 3.1], "optB88-vdW": [-0.58, 0.82, 3.3, 5.0, 6.1], "RPBE": [-0.54, 1.21, -0.7, 1.6, 3.2], "bonds_at_the_saddle": "Mo–Cl 3.16 Å, Cl–Si 2.60 Å", "log10_prefactor": 12.2}, {"step": "MoCl5* → MoCl5(g)", "rev-vdW-DF2": [3.71, 3.71, -20.2, -13.5, -8.8], "r²SCAN+rVV10": [3.9, 3.9, -22.2, -15.1, -10.2], "optB88-vdW": [3.64, 3.64, -19.4, -12.8, -8.3], "RPBE": [2.01, 2.01, -2.1, 1.5, 3.9], "log10_prefactor": 19.2}], "SiH3CH3*": [{"step": "SiH3CH3* → SiH2CH3* + H*", "values": "as above"}, {"step": "SiH3CH3* → SiH3* + CH3*", "rev-vdW-DF2": [0.18, 0.89, 3.2, 4.8, 5.9], "r²SCAN+rVV10": [0.16, 0.88, 3.3, 4.9, 6.0], "optB88-vdW": [0.22, 0.96, 2.4, 4.2, 5.4], "RPBE": [0.23, 0.99, 2.2, 3.9, 5.2], "bonds_at_the_saddle": "C–Si 2.26 Å", "log10_prefactor": 12.6}, {"step": "SiH3CH3* → SiH3CH3(g)", "rev-vdW-DF2": [1.43, 1.43, 2.0, 4.6, 6.3], "r²SCAN+rVV10": [1.54, 1.54, 0.7, 3.5, 5.4], "optB88-vdW": [1.3, 1.3, 3.4, 5.7, 7.3], "RPBE": [0.75, 0.75, 9.2, 10.5, 11.4], "log10_prefactor": 17.1}]}, "the_precursor_alone": {"about": "One dose and purge of the precursor on the clean face at 400 °C, in rev-vdW-DF2's simulation.", "gases_given_off_less_taken_up_per_nm2": {"MoCl4(g)": 380, "MoCl5(g)": -370, "Cl2(g)": 160, "SiCl4(g)": 3.8, "Cl(g)": 0.0071}, "left_on_each_nm2": {"Cl*": 5.5, "MoCl3*": 0.61, "MoCl2*": 0.17}, "doubt": "For its gases to leave at 400 °C, the model's crowding has to weaken their binding: Cl2's by at least 1.6 eV. On a real face they may stay, or react in another way.", "one_of_its_routes": "MoCl5(g) → MoCl4(g) + 1/2 Cl2(g)", "steps": [{"step": "MoCl5(g) → MoCl5*", "values": "as above"}, {"step": "MoCl5* → MoCl4* + Cl*", "values": "as above"}, {"step": "MoCl4* → MoCl4(g)", "rev-vdW-DF2": [3.28, 3.28, -15.5, -9.6, -5.4], "r²SCAN+rVV10": [2.98, 2.98, -12.2, -6.9, -3.2], "optB88-vdW": [3.21, 3.21, -14.7, -9.0, -4.9], "RPBE": [1.45, 1.45, 4.1, 6.5, 8.3], "log10_prefactor": 19.3}, {"step": "2 Cl* → Cl2(g)", "times": "1/2", "note": "No minimum was found for Cl2*, whose pieces stand for it.", "rev-vdW-DF2": [3.86, 3.86, -25.1, -18.1, -13.2], "r²SCAN+rVV10": [4.08, 4.08, -27.5, -20.1, -14.9], "optB88-vdW": [3.89, 3.89, -25.5, -18.4, -13.5], "RPBE": [3.16, 3.16, -17.6, -11.9, -7.9], "log10_prefactor": 15.8}]}, "by_thermodynamics": {"about": "Each reactant's most favourable overall reaction by itself or with the film, whatever its rate, among the calculated solids and this network's gases, by rev-vdW-DF2's free energy at 300 °C.", "MoCl5": {"reaction": "3/10 Mo3Si(s) + MoCl5(g) → 19/10 MoCl2(s) + 3/10 SiCl4(g)", "electronic energy, and free energy at 200, 300 and 400 °C with each gas at 1 bar, in eV": {"rev-vdW-DF2": [-2.72, -1.8, -1.62, -1.44], "r²SCAN+rVV10": [-2.94, -2.02, -1.84, -1.66], "optB88-vdW": [-2.92, -2.0, -1.82, -1.64], "RPBE": [-1.66, -0.74, -0.56, -0.38]}, "agreement": "The functionals agree on the sign at 300 °C, where they differ by up to 1.28 eV, or 88% of its mean size."}, "SiH3CH3": {"reaction": "11/4 Mo3Si(s) + SiH3CH3(g) → 5/4 Mo5Si3(s) + Mo2C(s) + 3 H2(g)", "electronic energy, and free energy at 200, 300 and 400 °C with each gas at 1 bar, in eV": {"rev-vdW-DF2": [-0.38, -1.69, -1.89, -2.1], "r²SCAN+rVV10": [-0.08, -1.39, -1.59, -1.8], "optB88-vdW": [-0.2, -1.51, -1.71, -1.92], "RPBE": [0.13, -1.18, -1.38, -1.59]}, "agreement": "The functionals agree on the sign at 300 °C, where they differ by up to 0.51 eV, or 31% of its mean size."}}, "decomposition_in_the_gas": {"method": "Single points in Gaussian bases in our DFT code, on PBE0-D3(BJ) structures, for the single steps that a search with the learned potential OrbMol-v2 found likeliest. Saddles have transition-state theory's rates, and bonds that break without one a ceiling, from rejoining at every collision. The rates are for 10 Pa of the vapour in 100 Pa of N2, and are forward ones alone, so less is lost where the products rejoin. Surfaces, chains and routes of several steps aren't counted, and can be far faster. Against 5 measured rates of silanes' and aluminium alkyls' eliminations at high pressure, the rates were off by a mean factor of 18.1 in ωB97M-V, 19.8 in PBE0-D3(BJ) and 86.0 in r²SCAN-D4. As free-energy barriers, in ωB97M-V, 8 differences between them of over 0.2 eV (0.68 on average) were 29% off, and 100% had the right sign. So ωB97M-V missed our pass mark (tenfold, with differences under 50% off and 85% right in sign). No transition metal's rate was checked, nor the slowing at low pressure. These rates aren't in the simulation.", "MoCl5": {"fastest_at_400_°C": "MoCl5 → MoCl4 + Cl", "log10 of a ceiling on the calculated channels' forward rate per second at 200, 300 and 400 °C": {"ωB97M-V": [-2.2, 0.4, 2.0], "PBE0-D3(BJ)": [-3.7, -0.8, 1.1], "r²SCAN-D4": [-5.9, -2.4, -0.1], "ωB97M(2)": [-4.0, -1.0, 0.9], "CCSD(T)": [-3.0, -0.3, 1.5]}}, "SiH3CH3": {"fastest_at_400_°C": "SiH3CH3 → SiHCH3 + H2", "doubts": ["This molecule is one of the check's. At 915 °C and high pressure, ωB97M-V's rate for single molecules is 1.8 times too slow."], "log10 of the calculated channels' forward rate per second at 200, 300 and 400 °C": {"ωB97M-V": [-14.1, -9.2, -5.7], "PBE0-D3(BJ)": [-12.9, -8.2, -4.9], "r²SCAN-D4": [-12.6, -7.9, -4.7], "ωB97M(2)": [-15.1, -10.0, -6.4], "CCSD(T)": [-14.6, -9.5, -6.0]}}}}, "simulated_growth": {"about": "Simulated every 25 °C. Growth is the metal's atoms a nm² in the last cycle, and counts from 0.15. It's unlimited, as in chemical vapour deposition, if it's over 30 or if a dose of the precursor by itself still deposits over a quarter as much after 200 to 1,900 s of it, on the shared steps, which lack any traps or routes that this cycle's add. That deposit may then still be changing, by tenfold or more. What one reactant deposits otherwise is named at about that share, and etching is a net loss of the metal. Such rates assume an endless supply of gas. Self-limited growth needn't be saturated, since the cycle may clear the residues that stop a reactant by itself. A window is where growth is self-limited, the metal's share of the deposit is within 9 at.% of the film's, the precursor doesn't go on depositing with its residues, and no foreign solid is named. One is named only if it's favoured at the end of every dose (in unlimited growth, of the precursor's), among the elements and the incomplete set of compounds, nearly all binary, that were calculated. The face also has to hold over one atom a nm² of each of its foreign elements, even if only in whole ligands, so a solid may be favoured within a window too. Of several, the one that gains most for each of its atoms is named, though another may be more stable. Where the cycles swing, and no solid passes that test in all of them, one that passes it in over half of them is named. All four functionals put every checked deposition from a halide, a carbonyl or RuO4 too far uphill, by about half of its enthalpy's mean size, so a lack of growth, or etching, may be false even where they agree.", "doubt": "MoCl4 leaves as fast as its vapour pressure in the model allows at 75 °C in optB88-vdW. That rate is an upper bound, and the pressure can be several powers of ten off, so any etching, onset or end of growth there is unsure. At 250 °C in RPBE the cycles don't settle, but swing, and their mean is given. Such swings need the model's uniform layer, and may not be real. Up to 400 °C the film is etched as MoCl4 in only some functionals (125 to 200 and 250 to 400 °C in RPBE), so that may be their error. In rev-vdW-DF2 at 200 to 400 °C a dose converts or removes nearly all of the main solid in the one layer within reach, so with a deeper reach it might go on.", "rev-vdW-DF2": {"outcomes": {"50 to 175 °C": "no growth of Mo3Si, with solid C favoured", "200 to 250 °C": "no growth of Mo3Si, with solid C favoured; a dose converts or removes nearly all of the main solid within reach, so the amounts may depend on that assumed depth", "275 to 550 °C": "self-limited growth, off the film's composition, with solid C favoured; a dose converts or removes nearly all of the main solid within reach, so the amounts may depend on that assumed depth", "575 to 650 °C": "etching, with solid C favoured; a dose converts or removes nearly all of the main solid within reach, so the amounts may depend on that assumed depth"}, "°C": [100, 150, 200, 250, 300, 350, 400], "Mo in a cycle": [0, 0, 0, 0.057, 0.51, 1.4, 3.1], "Si in a cycle": [0, 0, 0, 0.11, 1.0, 2.9, 6.2], "Mo from the precursor alone": [0, 0, 0, -0.027, -1.3, "etches all within reach", "etches all within reach"], "still_changing_in_the_last_cycle": "225 °C", "where_the_film_loses_almost_only_Si,_which_can't_last": "75 °C", "at_250_°C_where_the_cycles_give_no_growth": {"left_on_each_nm2": {"Si*": 9.4, "C2*": 7.4, "SiCH3*": 2.9}, "most_limiting_step": "MoCl* → Mo* + Cl*, in the dose and purge of MoCl5. Its barrier on the bare face is 0.98 eV. Made ten times faster both ways, it raises the growth a few cycles later from 0.057 to 0.15, the most of 26 tried that pile up no residue. Over the last 20 of 200 more cycles the mean growth is 0.15 with that haste, and 0.057 without. It makes a bare adatom, which real growth may not need."}}, "r²SCAN+rVV10": {"outcomes": {"50 °C": "no growth of Mo3Si, with solid MoCl2 favoured", "75 to 225 °C": "no growth of Mo3Si, with solid C favoured", "250 to 350 °C": "no growth of Mo3Si, with solid C favoured; a dose converts or removes nearly all of the main solid within reach, so the amounts may depend on that assumed depth", "375 to 625 °C": "self-limited growth, off the film's composition, with solid C favoured; a dose converts or removes nearly all of the main solid within reach, so the amounts may depend on that assumed depth", "650 °C": "etching, with solid C favoured; a dose converts or removes nearly all of the main solid within reach, so the amounts may depend on that assumed depth"}, "°C": [100, 150, 200, 250, 300, 350, 400], "Mo in a cycle": [0, 0, 0, 0, 0.0067, 0.082, 0.85], "Si in a cycle": [0, 0, 0, 0, 0.013, 0.16, 1.7], "Mo from the precursor alone": [0, 0, 0, 0, -0.0081, -1.2, "etches all within reach"], "still_changing_in_the_last_cycle": "100 °C", "at_350_°C_where_the_cycles_give_no_growth": {"left_on_each_nm2": {"Si*": 18, "C2*": 7.4}, "most_limiting_step": "MoCl* → Mo* + Cl*, in the dose and purge of MoCl5. Its barrier on the bare face is 1.10 eV. Made ten times faster both ways, it raises the growth a few cycles later from 0.082 to 0.25, the most of 27 tried that pile up no residue. Over the last 20 of 200 more cycles the mean growth is 0.25 with that haste, and 0.082 without. It makes a bare adatom, which real growth may not need."}}, "optB88-vdW": {"outcomes": {"50 to 200 °C": "no growth of Mo3Si, with solid C favoured", "225 to 275 °C": "no growth of Mo3Si, with solid C favoured; a dose converts or removes nearly all of the main solid within reach, so the amounts may depend on that assumed depth", "300 to 525 °C": "self-limited growth, off the film's composition, with solid C favoured; a dose converts or removes nearly all of the main solid within reach, so the amounts may depend on that assumed depth", "550 to 650 °C": "etching, with solid C favoured; a dose converts or removes nearly all of the main solid within reach, so the amounts may depend on that assumed depth"}, "°C": [100, 150, 200, 250, 300, 350, 400], "Mo in a cycle": [0.0058, 0, 0, 0.026, 0.35, 1.2, 2.4], "Si in a cycle": [0, 0, 0, 0.051, 0.7, 2.4, 4.8], "Mo from the precursor alone": [0, 0, 0, -0.055, -1.3, "etches all within reach", "etches all within reach"], "at_275_°C_where_the_cycles_give_no_growth": {"left_on_each_nm2": {"Si*": 14, "C2*": 7.4, "SiCH3*": 0.76}, "most_limiting_step": "MoCl* → Mo* + Cl*, in the dose and purge of MoCl5. Its barrier on the bare face is 0.98 eV. Made ten times faster both ways, it raises the growth a few cycles later from 0.14 to 0.38, the most of 22 tried that pile up no residue. Over the last 20 of 200 more cycles the mean growth is 0.38 with that haste, and 0.14 without. It makes a bare adatom, which real growth may not need."}}, "RPBE": {"outcomes": {"50 to 100 °C": "no growth of Mo3Si, with solid C favoured", "125 °C": "etching, with solid C favoured", "150 to 200 °C": "etching, with solid C favoured; a dose converts or removes nearly all of the main solid within reach, so the amounts may depend on that assumed depth", "225 °C": "self-limited growth, off the film's composition, with solid C favoured; a dose converts or removes nearly all of the main solid within reach, so the amounts may depend on that assumed depth", "250 to 400 °C": "etching, with solid C favoured; a dose converts or removes nearly all of the main solid within reach, so the amounts may depend on that assumed depth", "425 to 650 °C": "etching; a dose converts or removes nearly all of the main solid within reach, so the amounts may depend on that assumed depth"}, "°C": [100, 150, 200, 250, 300, 350, 400], "Mo in a cycle": [-0.055, -1.1, -0.19, -7.4, -11, -11, -11], "Si in a cycle": [-0.018, -0.36, -0.06, -2.5, -3.8, -3.8, -3.8], "Mo from the precursor alone": [0, 0, "etches all within reach", "etches all within reach", "etches all within reach", "etches all within reach", "etches all within reach"], "where_the_layer_swings_from_cycle_to_cycle_so_that_the_last_ones'_mean_is_given": "250 °C", "at_100_°C_where_the_cycles_give_no_growth": {"left_on_each_nm2": {"SiCH3*": 6.6, "Cl*": 5.7, "CH2C*": 0.053, "MoCl*": 0.051}}}, "rev-vdW-DF2, if every adsorbate crowds every other": {"50 to 175 °C": "no growth of Mo3Si, with solid MoCl2 favoured", "200 to 250 °C": "no growth of Mo3Si, with solid C favoured; a dose converts or removes nearly all of the main solid within reach, so the amounts may depend on that assumed depth", "275 to 375 °C": "self-limited growth, off the film's composition; a dose converts or removes nearly all of the main solid within reach, so the amounts may depend on that assumed depth", "400 to 650 °C": "etching; a dose converts or removes nearly all of the main solid within reach, so the amounts may depend on that assumed depth"}, "rev-vdW-DF2, if a metal atom can join or leave the film with one halogen, as at a kink": {"50 °C": "etching, with solid C favoured; a dose converts or removes nearly all of the main solid within reach, so the amounts may depend on that assumed depth", "75 to 100 °C": "self-limited growth, off the film's composition, with solid C favoured", "125 to 175 °C": "no growth of Mo3Si, with solid C favoured", "200 to 650 °C": "etching, with solid C favoured; a dose converts or removes nearly all of the main solid within reach, so the amounts may depend on that assumed depth"}}, "one_simulated_cycle": {"about": "Cycle 3 of rev-vdW-DF2's simulation at 350 °C, on each nm². Only the largest amounts are given.", "doses": [{"dose": "MoCl5", "gases_given_off_less_taken_up": {"MoCl5(g)": -71, "MoCl4(g)": 69, "SiCl2(g)": 18, "SiCl4(g)": 10, "Cl2(g)": 0.19}, "left_after_its_purge": {"C2*": 7.4}, "change_in_solids": {"Mo(s)": 6.4, "MoSi2(s)": -5.0}}, {"dose": "SiH3CH3", "gases_given_off_less_taken_up": {"H2(g)": 76, "SiH3CH3(g)": -31, "C2H2(g)": 15, "CH3(g)": 0.86}, "left_after_its_purge": {"Si*": 18, "C2*": 7.4}, "change_in_solids": {"MoSi2(s)": 6.5, "Mo(s)": -6.4}}]}, "simulated_window_up_to_400_°C": {"rev-vdW-DF2": "none", "r²SCAN+rVV10": "none", "optB88-vdW": "none", "RPBE": "none", "agreement": "No functional has one.", "rev-vdW-DF2, if every adsorbate crowds every other": "none", "rev-vdW-DF2, if the steps whose tops weren't found have no barrier": "none", "rev-vdW-DF2, if a metal atom can join or leave the film with one halogen, as at a kink": "none", "self-limited growth, without the window's other conditions": {"rev-vdW-DF2": "275 to 400 °C", "r²SCAN+rVV10": "375 to 400 °C", "optB88-vdW": "300 to 400 °C", "RPBE": "225 °C"}}}